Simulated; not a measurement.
{"formula": "Ag3Sb", "space_group": "Pmmn", "property": "Raman spectrum", "method": {"name": "harmonic modes at Γ, from force constants by perturbation theory in r²SCAN", "program": "The DFT code, with our own scripts for the modes and their symmetries", "known_error": "In our tests on 8 metals, half of 23 measured Raman lines were met within 2.1%, but three were 13 to 15% off."}, "notes": ["Only a few kinds of bond are examined in naming a mode's motion, so it may also stretch others.", "The lines' areas aren't calculated.", "The k-points can move a metal's low modes far: in our tests a denser mesh raised one by half in one metal, and made a large imaginary one real in another.", "The values leave out spin–orbit coupling."], "caution": "Some of these results are doubtful; see the notes after them.", "structure": {"origin_choice": 2, "cell": {"a": 4.873, "b": 5.999, "c": 5.326}, "sites": [["Ag", "2a", 0.25, 0.25, 0.1734], ["Ag", "4e", 0.25, 0.0016, 0.6537], ["Sb", "2b", 0.25, 0.75, 0.1713]], "relaxed_in": "r²SCAN", "starting_structure": "a measured one from the Crystallography Open Database"}, "values": {"lines_allowed_by_symmetry": 12, "strongest_line_cm-1": null, "strongest_line_percent_of_area": null, "strongest_line_efficiency_1e-9_per_cm_per_sr": null, "total_efficiency_1e-9_per_cm_per_sr": null, "lines": [{"frequency_cm-1": 47, "symmetry": "B3g", "kinetic_energy_and_motion": "Ag 99%"}, {"frequency_cm-1": 56, "symmetry": "B2g", "kinetic_energy_and_motion": "Sb 60%, Ag 40%"}, {"frequency_cm-1": 60, "symmetry": "Ag", "kinetic_energy_and_motion": "Ag 100%"}, {"frequency_cm-1": 61, "symmetry": "B3g", "kinetic_energy_and_motion": "Ag 73%, Sb 27%"}, {"frequency_cm-1": 69, "symmetry": "B2g", "kinetic_energy_and_motion": "Ag 86%"}, {"frequency_cm-1": 78, "symmetry": "Ag", "kinetic_energy_and_motion": "Sb 54%, Ag 46%"}, {"frequency_cm-1": 91, "symmetry": "B3g", "kinetic_energy_and_motion": "Ag 100%"}, {"frequency_cm-1": 104, "symmetry": "Ag", "kinetic_energy_and_motion": "Ag 99%"}, {"frequency_cm-1": 105, "symmetry": "B1g", "kinetic_energy_and_motion": "Ag 100%"}, {"frequency_cm-1": 125, "symmetry": "Ag", "kinetic_energy_and_motion": "Ag 55%, Sb 45%; stretches Ag–Sb"}, {"frequency_cm-1": 134, "symmetry": "B3g", "kinetic_energy_and_motion": "Sb 72%, Ag 28%; stretches Ag–Sb"}, {"frequency_cm-1": 135, "symmetry": "B2g", "kinetic_energy_and_motion": "Ag 74%, Sb 26%; stretches Ag–Sb"}], "optical_modes_by_where_symmetry_allows_them": {"Raman": "4Ag + B1g + 3B2g + 4B3g", "infrared": "3B1u + 3B2u + 2B3u", "neither Raman nor infrared": "Au"}}, "ground_state": {"method": "r²SCAN", "program": "dft", "energy_above_hull_meV_per_atom": 44, "magnetic_order": "none"}, "notes_on_the_results": {"notes": ["In r²SCAN the crystal has no gap, so any laser would be in resonance.", "A separate calculation of its harmonic spectrum, by frozen waves, found no imaginary mode at its own wavevectors."]}, "run_times": {"this_property": ["r²SCAN DFPT Γ-point phonons with their ground state (8 atoms, 560 k-points): 9.6 min on 16 vCPUs (Intel Xeon)."]}}